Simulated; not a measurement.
{"formula": "RhPd3", "space_group": "Pm-3m", "property": "electric field gradients and quadrupole couplings", "method": {"name": "r²SCAN", "program": "our DFT code", "known_error": "In our tests on 74 crystals, none a known magnet or with a U, 83 quadrupole couplings lay typically 10% from the measured ones, but small ones can be far off, and in four salts with nearly degenerate d orbitals Fe's Mössbauer splittings were mostly 1.6 to 3 times too large."}, "notes": ["The gradients are for atoms at rest. Vzz is the tensor's principal value of largest size. A coupling is the size of eQVzz/h, for the isotope's tabulated quadrupole moment Q (Stone, IAEA, INDC(NDS)-0833, 2021).", "The gradient at Pd is what is left of large parts that cancel. In our repeats of gradients over 0.3 × 10²¹ V/m² that passed our other checks, our DFT code's and VASP's sizes differed by over a quarter at 3 of 36 sites of Pd and 12 of 55 of Pt.", "The gradients are those of the magnetic state, whose order, uneven filling of the orbitals or slight distortion can give a site a gradient or an asymmetry that the structure's symmetry forbids. Where it makes a site's atoms differ, the largest is given. An NQR line leaves out the hyperfine field of that order, which would split it.", "The remaining notes are on the crystal's structure and ground state.", "r²SCAN can give a metal moments that are too large, or that the real one lacks, and can choose the wrong order."], "caution": "The crystal's structure or ground state is in some doubt; see the notes after the results.", "values": {"sites": {"Rh": {"Vzz_1e21_V_per_m2": 0.0}, "Pd": {"Vzz_1e21_V_per_m2": -0.95, "asymmetry": 0.0, "Vzz_axis": "along ⟨100⟩", "isotope": "105Pd", "quadrupole_coupling_size_MHz": 15.1, "highest_NQR_line_MHz": 4.54}}}, "structure": {"cell": {"a": 3.894}, "sites": [["Rh", "1a", 0, 0, 0], ["Pd", "3c", 0, 0.5, 0.5]], "relaxed_in": "r²SCAN", "starting_structure": "a calculated one from the Alexandria database"}, "ground_state": {"method": "r²SCAN", "program": "our DFT code", "energy_above_hull_meV_per_atom": 83, "magnetic_order": "ferromagnetic"}, "notes_on_the_results": {"notes": ["Among the atoms of Pd, Vzz lies along 3 different directions.", "By Löwdin's projections, Pd's d orbitals hold 9.24 electrons, and dxy + dx²−y² − (dxz + dyz)/2 − dz² is −0.03, with z along the axis of Vzz. These counts move charge from anions to cations, so they compare only between sites with like neighbours, and to about 0.03 electron. A positive imbalance makes Vzz more positive, but uneven p orbitals, which aren't counted, often outweigh it.", "The remaining notes are on the crystal's structure and ground state.", "Another structure of this formula, one from the Materials Project in space group I4/mmm, lies 25 meV per atom below the crystal.", "The ground state leaves out spin–orbit coupling, which is strong on Rh, and can change or remove the moments, and with them the order and any gap."]}, "run_times": {"this_property": ["Our DFT code, r²SCAN single point with electric field gradients (4 atoms, 16,000 k-points, spin-polarised): 44 s on 16 vCPUs (Intel Xeon).", "Our DFT code, r²SCAN single point with electric field gradients (4 atoms, 6,912 k-points, spin-polarised): 64 s on 4 vCPUs (Intel Xeon).", "Our DFT code, r²SCAN single point (4 atoms, 3,456 k-points, spin-polarised): 55 s on 4 vCPUs (Intel Xeon).", "Together these used 20 vCPU-minutes."]}}